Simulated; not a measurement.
{"film": "amorphous In–Ga oxide (In:Ga = 1:5)", "defect": "one added F", "series": "Added F atoms in amorphous In–Ga oxide (In:Ga = 1:5), from site to site", "method": "Plane-wave PAW DFT in our DFT code, at the one k-point (¼, ¼, ¼) and at the film's own fixed lattice. r²SCAN found the structures, with the middle of a smooth cutoff at 330 eV in the searches and then at 540 eV. HSE06, DD-PBE0 and HISS are single points at those structures, at 510 eV. DD-PBE0 has 1/ε∞ = 0.298 of exact exchange, by the film's calculated ε∞, and HISS is a double range-separated hybrid. An even number of electrons was relaxed without spin, and then tested for a lower magnetic state in r²SCAN, but not in the hybrids. \"HSE06, relaxed\" is no single point, but has each structure converged again in HSE06. At each charge DFT relaxed starting structures about the site. Where a first round of those gave a form of the wanted sort, with an even number of electrons, a learned potential proposed more. The lowest form of that sort was taken, which needn't be the lowest in the cell. Where hops were searched, it then settled, step by step, into any lower minimum that it reaches with its charge kept, either over less than 0.2 eV or, if that minimum is no hop away, by a way no higher than its lowest hop. The film wasn't annealed about it. Only the ion F⁻ was searched, between the film's atoms or in the place of an O that it pushes out. The first starts lay within about 3.5 Å of the chosen O, and were followed wherever they relaxed to. A formation energy has the Fermi level at the same method's conduction edge, counts F from ½F₂ at rest, and has Kumagai and Oba's correction for a charge's images. The edges are from a 2×2×2 mesh through Γ. Electrons that spread over more than a quarter of the atoms are the band's, and give no value. Atoms' charges and spins, lengths and harmonic wavenumbers are r²SCAN's, the last with all but the defect's own atoms held. A free energy adds the ideal gases, those atoms' modes and an O₂'s spin states, less the chosen O's three modes for each O of the film that those atoms include or replace, and no other change in the film's vibrations or edges. To see whether the glass itself had relaxed, each of r²SCAN's forms was undone and relaxed, which can miss a gain. A form one hop away wasn't, and may include one. It's the end of a hop that was recorded, and others may end lower. In, Ga and Zn count as bonded to O, F or N within 2.65, 2.35 and 2.5 Å, and to Cl within 0.35 more. Two anions are bonded within 2.1 Å, or 2.3 with Cl. A metal's count of O leaves out an added O₂. Its bond to O is broken or made if it passes that length by 0.15 Å on both sides. Coordinates are in Å from the middle of the defect's anions, or from the O that has most of a lone hole, as are a form's distances to the chosen site and to other forms. The film's change leaves out any atom that is added or taken out, with its bonds.", "film's_making": "The film is modelled by 8 cubic, periodic and stoichiometric cells of 180 atoms, with no surface and no hydrogen of their own. A learned potential cooled each from a melt, at 10 K/ps from 1,900 to 700 K, at no pressure. r²SCAN relaxed the cells to zero pressure, though a cube keeps a shear stress of about 1 GPa, and aged them: it put a vacancy (neutral, and +2) or a proton at each O, or a hydride beside each metal atom, relaxed, undid that and relaxed again, and kept any form that was over 0.04 eV lower with no O–O or metal–metal bond. A wider search can still find lower ones. A sputtered or ALD film isn't made so, and its structure may differ.", "known_errors": "At 30 sites of ten such defects in three compositions, r²SCAN's search was repeated with up to twice the starts and other random shakes. Of their 55 forms, 51 kept their energy within 0.05 eV. The other four differed by 0.3 to 0.5 eV (20 to 35% of r²SCAN's mean gap), two each way, so a search can miss a lower form. In cells four times as large, relaxed again in r²SCAN at the lower cutoff and with no new search, 55 formation energies moved by 0.13 eV, and 39 levels by 0.12 (root mean squares; both about 9% of that gap). Those of charged added O, of two holes and of two trapped electrons moved by up to 0.5. At the same structures, 16 r²SCAN levels differed in VASP by 0.04 eV, and 47 formation energies by 0.08 (root mean squares; 3 and 6% of that gap).", "lab_check": "No energy or level of this defect in an amorphous film was compared with a measurement, so those and their trends with composition are unchecked. In crystals, the enthalpies of making ZnF₂ and GaF₃ from their metals' oxides and F₂, with O₂ given off, were compared with measured ones, at 298 K and with r²SCAN's harmonic modes. HSE06's were 2.5% off (0.05 eV for each F; a root mean square), within our bar of 0.2 eV, r²SCAN's and DD-PBE0's 3%, and HISS's 6%. HSE06's gap of amorphous InGaZnO₄ is 21% under measured ones, and DD-PBE0's and HISS's are 8 to 9% over.", "cell": {"atoms": "In12 Ga60 O108", "side_Å": 12.98, "film's_density_g/cm³": 5.5}, "site": "cell 2, site 98, an O that was chosen at random, apart from its cell's others", "cell's_gap_eV": {"r²SCAN": 2.07, "HSE06": 3.18, "DD-PBE0": 4.38, "HISS": 4.22, "HSE06, relaxed": 3.21}, "calculated_static_permittivity_in_the_correction": 11.8, "charges": [{"charge": "−1", "starting_structures": "45", "it_is": "a fluoride ion", "its_anions": [{"atom": "F", "its_metals_(and_how_many_O_each_has)": "In at 2.15 Å (6 O), In at 2.30 Å (6 O)", "Bader_charge_e": -0.8}], "from_the_chosen_site_Å": 4.99, "film's_change": {"furthest_move": "O by 0.28 Å"}, "atoms_within_3.5_Å_xyz": "F 0.00 0.00 0.00; In -1.03 -0.87 -1.68; In -1.36 1.72 0.71; O -1.66 1.27 -1.45; Ga -1.30 -1.48 1.66; O -1.21 0.27 2.30; O -2.10 -1.63 0.01; O 2.51 -0.16 -1.07; O 0.44 2.62 0.92; O 0.32 -2.37 1.61; O 0.57 -2.45 -1.49; O 2.35 -0.08 1.77; Ga 1.84 1.71 1.72; O 0.16 0.21 -3.07; Ga 2.41 1.66 -1.34; Ga 1.06 -3.24 0.14; Ga 3.29 -1.07 0.44", "its_own_atoms'_wavenumbers_cm⁻¹": [364, 289, 222], "formation_energy_eV": {"r²SCAN": -2.96, "HSE06": -2.92, "DD-PBE0": -3.48, "HISS": -3.58, "HSE06, relaxed": -2.95}, "of_which_the_images'_correction_in_r²SCAN_eV": 0.12, "to_add_for_a_free_energy_eV": {"against": "1 bar of F₂", "100 °C": 0.33, "250 °C": 0.45}}], "note_on_the_runs": "A run of rough relaxations has up to four, with the time of all and the steps of the longest.", "run_times": ["rough r²SCAN relaxations of a search, in our DFT code, 14 runs (180 to 181 atoms): 87 to 1,194 s each on 4 vCPUs (AMD EPYC, Intel Xeon).", "relaxations with a learned potential, and not DFT (181 atoms): 6 s on one shared H100.", "r²SCAN relaxation and single point, in our DFT code, 2 runs (180 to 181 atoms): 369 to 396 s each on 8 vCPUs (Intel Xeon).", "single points in HSE06, DD-PBE0, HISS, with the search for lower states, in our DFT code, 2 runs (180 to 181 atoms): 43 to 66 s each on one H100.", "HSE06 relaxation and single point, in our DFT code, 2 runs (180 to 181 atoms): 23 to 31 s each on one H100.", "r²SCAN force constants by finite differences, in our DFT code, 2 runs (180 to 181 atoms): 247 to 570 s each on 8 vCPUs (AMD EPYC, Intel Xeon).", "the molecule F₂ in each method, with its modes, in our DFT code (2 atoms): 280 s on 8 vCPUs (Intel Xeon).", "single points in r²SCAN, HSE06, DD-PBE0, HISS, with the search for lower states, in our DFT code (180 atoms): 142 s on one H100.", "single points in HSE06, with the search for lower states, in our DFT code (180 atoms): 39 s on one H100."]}